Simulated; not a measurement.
{"formula": "C14H8CuN8", "space_group": "Cc", "property": "refractive index and optical absorption", "method": {"name": "r²SCAN+rVV10 by independent particles, moved to HSE06's gap, without excitons, local fields, phonons or spin–orbit coupling", "program": "dft", "known_error": "We have no test on magnets, and in our tests on 54 other crystals with direct gaps over 1.2 eV, it missed the refractive index measured below the gap by 3% on average."}, "notes": ["The onsets share the error of HSE06's gap. In our tests on 44 magnetic insulators of 3d metals, HSE06 missed the measured gap, mostly an edge of absorption, by 0.7 eV on average, and was usually too wide.", "Coordinates of k are in the reciprocal axes of the conventional cell.", "The remaining notes are on the crystal's structure and ground state.", "Without a U, the gap in r²SCAN+rVV10 of a compound with moments on an open d shell can be several times too narrow.", "r²SCAN+rVV10 can choose the wrong magnetic order, or give one to a crystal that really has none."], "caution": "Some of these results are doubtful; see the notes after them.", "structure": {"cell": {"a": 8.509, "b": 17.388, "c": 9.834, "beta": 113.76}, "sites": [["Cu", "4a", -0.0003, 0.1871, -0.0068], ["C", "4a", -0.0024, 0.2297, 0.3442], ["C", "4a", 0.0279, 0.0963, 0.7289], ["C", "4a", 0.0403, 0.0222, 0.1251], ["C", "4a", 0.054, 0.4318, 0.0272], ["C", "4a", 0.0881, 0.3537, 0.026], ["C", "4a", 0.1499, 0.3908, 0.7378], ["C", "4a", 0.146, 0.3723, 0.3792], ["C", "4a", 0.1747, 0.2395, 0.4015], ["C", "4a", 0.2553, 0.0993, 0.4425], ["C", "4a", 0.2988, 0.1764, 0.4439], ["C", "4a", 0.3853, 0.0447, 0.486], ["C", "4a", 0.396, 0.1779, 0.1343], ["C", "4a", 0.3933, 0.2056, 0.8047], ["C", "4a", 0.4686, 0.1334, 0.8218], ["N", "4a", 0.0085, 0.0845, 0.0783], ["N", "4a", 0.059, 0.3295, 0.6829], ["N", "4a", 0.0964, 0.0447, 0.6763], ["N", "4a", 0.2486, 0.4406, 0.7906], ["N", "4a", 0.2456, 0.31, 0.4193], ["N", "4a", 0.2498, 0.1936, 0.0867], ["N", "4a", 0.4638, 0.1988, 0.4863], ["N", "4a", 0.4845, 0.3508, 0.2788], ["H", "4a", 0.1591, 0.4724, 0.064], ["H", "4a", 0.1226, 0.0826, 0.4101], ["H", "4a", 0.2111, 0.4271, 0.3919], ["H", "4a", 0.2176, 0.3321, 0.06], ["H", "4a", 0.2551, 0.2122, 0.7606], ["H", "4a", 0.3542, 0.0156, 0.989], ["H", "4a", 0.3912, 0.0819, 0.7884], ["H", "4a", 0.4427, 0.3274, 0.8299]], "relaxed_in": "r²SCAN+rVV10", "starting_structure": "a measured one from the Crystallography Open Database"}, "values": {"refractive_index_at_long_wavelengths": 1.79, "electronic_permittivity": 3.2, "refractive_index_at_589_nm": 1.83, "refractive_index_at_589_nm_by_polarisation": {"along c": 1.54, "perpendicular to the bc plane": 1.93, "along b": 1.98}, "birefringence_at_long_wavelengths": 0.403, "birefringence_at_589_nm": 0.436, "abbe_number": 29, "onset_of_direct_absorption_at_1_per_μm_eV": 3.88, "onset_above_band_gap_eV": 0.21, "onset_of_direct_absorption_at_10_per_μm_eV": 5.06, "direct_absorption_at_589_nm_per_μm": 0, "efficiency_of_an_ideal_solar_cell_0.5_μm_thick_by_direct_absorption_percent": 0.3}, "ground_state": {"method": "r²SCAN+rVV10", "program": "dft", "energy_above_hull_meV_per_atom": 291, "magnetic_order": "ferromagnetic", "kind_of_order_is_decided_in_this_method": false}, "notes_on_the_results": {"notes": ["Every transition is moved up by 2.07 eV, which makes the least direct gap 3.67 eV, as in HSE06. That is also its band gap.", "The transition across r²SCAN+rVV10's least direct gap, at a point near k = (0.3, 0, 0), is weak: its Kane energy 2|p|²/m is 0.01 eV, as a mean over polarisations. That is summed over the 2 transitions within about 0.03 eV of the lowest. The first transition at that point whose mean Kane energy is 1 eV or more lies 1.83 eV higher.", "Some polarisation reaches 1 per μm at 3.67 eV, and each has done so by 4.03 eV. But they don't all reach it at once until 4.67 eV.", "Up to 11 eV, the mean ε₂, smoothed by 0.1 eV, has peaks of 4.7 at 5.6 eV, 2.8 at 6.7 eV, 6.0 at 7.9 eV and 1.3 at 10.0 eV.", "The shift exceeds the gap that it corrects, so the strength of the absorption near the edge is uncertain. Where that absorption is strong, the index is uncertain too, even at long wavelengths. In a magnet one shift for all transitions is crude, and those within an ion's own shell, which colour many such crystals, are missing. Local fields would lower the index and the absorption most for light polarised perpendicular to its chains.", "The remaining notes are on the crystal's structure and ground state.", "Its volume ends 6% smaller and its cell's c ends 6% shorter than in the measured structure from which it began. The calculation leaves out thermal and zero-point expansion.", "The magnetic order is undecided, since the lowest states are too close to rank with confidence.", "The gap depends on the order: in r²SCAN+rVV10 and on the same k-points, another state, with opposed spins and no net moment, has a gap that is 0.10 eV wider."]}, "run_times": {"this_property": ["HSE06 single point with band energies (62 atoms, 12 k-points, bands at 5 k-points, spin-polarised): 1.8 min on 32 vCPUs (AMD EPYC).", "r²SCAN+rVV10 single point with independent-particle optics (62 atoms, 80 k-points, 280 bands, k·p interpolation between the k-points, spin-polarised): 4.3 min on 16 vCPUs (AMD EPYC).", "r²SCAN+rVV10 single point with independent-particle optics (62 atoms, 80 k-points, 1 k-point for the optics, 82 empty bands, spin-polarised): 3.5 min on 16 vCPUs (AMD EPYC).", "Together these used 3.0 vCPU-hours."]}}